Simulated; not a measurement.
{"formula": "Ba2ZrTiS6", "space_group": "R-3m", "property": "refractive index and optical absorption", "method": {"name": "r²SCAN by independent particles, moved to HSE06's gap, without excitons, local fields, phonons or spin–orbit coupling", "program": "dft", "known_error": "In our tests on 54 crystals with direct gaps over 1.2 eV, it missed the refractive index measured below the gap by 3% on average, while Abbe numbers were about a quarter too high, and absorption near the edge was often only half the measured."}, "caution": "Some of these results are doubtful; see the notes after them.", "values": {"refractive_index_at_long_wavelengths": 3.06, "electronic_permittivity": 9.36, "refractive_index_at_589_nm": 3.2, "refractive_index_at_589_nm_by_polarisation": {"across c": 3.08, "along c": 3.43}, "birefringence_at_long_wavelengths": 0.104, "birefringence_at_589_nm": 0.349, "abbe_number": null, "onset_of_direct_absorption_at_1_per_μm_eV": 1.18, "onset_above_band_gap_eV": 0.53, "onset_of_direct_absorption_at_10_per_μm_eV": 1.66, "direct_absorption_at_589_nm_per_μm": 26, "efficiency_of_an_ideal_solar_cell_0.5_μm_thick_by_direct_absorption_percent": 15.6}, "structure": {"cell": {"a": 6.932, "c": 35.149}, "sites": [["Ba", "6c", 0, 0, 0.1271], ["Ba", "6c", 0, 0, 0.2918], ["Zr", "6c", 0, 0, 0.4128], ["Ti", "3a", 0, 0, 0], ["Ti", "3b", 0, 0, 0.5], ["S", "18h", 0.1618, 0.8382, 0.0397], ["S", "18h", 0.1646, 0.8354, 0.459]], "relaxed_in": "r²SCAN", "starting_structure": "a calculated one from the Alexandria database"}, "ground_state": {"method": "r²SCAN", "program": "dft", "energy_above_hull_meV_per_atom": 41, "magnetic_order": "none"}, "notes_on_the_results": {"notes": ["Every transition is moved up by 0.48 eV, which makes the least direct gap 0.65 eV, as in HSE06. That is also its band gap.", "The transition across r²SCAN's least direct gap, at Γ, is forbidden or nearly so: its Kane energy 2|p|²/m is under 0.01 eV. The first transition at that point whose mean Kane energy is 1 eV or more lies 1.32 eV higher.", "Direct absorption that is under 1 per μm, but can still matter in a thick piece, begins at the least direct gap of 0.65 eV.", "Some polarisation reaches 1 per μm at 0.94 eV, and at 1.19 eV all of them do, a spread of 0.25 eV. By axis, it is first reached at 0.94 eV across c and 1.19 eV along c. In between, the strongest absorption falls back to 1.2 per μm, at 1.17 eV.", "Up to 8 eV, the mean ε₂, smoothed, has peaks of 8.3 at 2.2 eV, 8.4 at 3.8 eV and 7.0 at 6.6 eV.", "Light of 589 nm lies above the direct gap, so the index there is the real part of a complex one, which we haven't tested and which can change fast with the wavelength. The mean index doesn't rise from 656 nm to 486, where it is 3.70 and 2.69, so it has no Abbe number.", "Sunlight (AM1.5G) offers 61.1 mA/cm² above the band gap of 0.65 eV, of which a film 500 nm thick on a mirror, with no reflection at its front, absorbs 46.3. With only the radiative loss of a perfect absorber with that gap, a film's efficiency would be 15.6%. That is as uncertain as the absorption near the edge.", "The shift exceeds the gap that it corrects, so the strength of the absorption near the edge is uncertain.", "The onsets share the error of HSE06's gap. In our tests on 27 semiconductors to which it gave under 1 eV, HSE06 missed the measured gap by 0.2 eV on average.", "The remaining notes are on the crystal's structure and ground state.", "In r²SCAN, a gap as narrow as this crystal's is often half the real one, or less."]}, "run_times": {"this_property": ["HSE06 single point (20 atoms, 32 k-points): 24 s on 16 vCPUs (AMD EPYC).", "HSE06 single point (20 atoms, 32 k-points): 1.7 min on 16 vCPUs (AMD EPYC).", "HSE06 single point with band energies (20 atoms, 32 k-points, bands at 3 k-points): 45 s on 16 vCPUs (AMD EPYC).", "r²SCAN single point with independent-particle optics, 2 runs (20 atoms, 64 k-points): 31 s (1 k-point for the optics, 66 empty bands) and 14 min (130 empty bands) on 4 vCPUs (AMD EPYC).", "Together these used 1.7 vCPU-hours."]}}